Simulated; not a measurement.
{"formula": "Na2CdSnS4", "space_group": "I-4", "property": "an insulator's band gap by Slater's half-occupation idea, a semilocal stand-in for GW", "method": {"name": "the DFT-1/2 method, starting from the crystal as relaxed in r²SCAN+rVV10", "program": "VASP 6.6.1; Quantum ESPRESSO 7.5 for the free atoms' tabulated potentials", "run_in": "PBEsol-1/2", "in_general": "Ferreira, Marques and Teles's method (2008) adds to PBEsol the change in an atom's potential on losing half an electron, cut off to give the widest gap. It is self-consistent, without spin–orbit coupling. Against Tran and Blaha's measured gaps (2017), ours average 0.3 eV too wide for 32 semiconductors (at worst 1.0), and too narrow for five wide-gap oxides (0.5), seven wide-gap halides (1.0), and copper(I) oxide and halides (0.9). Quantum ESPRESSO's atomic code gives that change in the potential, and VASP the levels. Our own scripts trim the change, add it to the PAW data, choose the shells and radii, and find the band edges.", "caveats": ["Its base functional and its rule for d shells were kept here partly because the alternatives overshot measured gaps further, and this crystal may have been among those compared."]}, "structure": {"cell": {"a": 6.538, "c": 9.685}, "sites": [["Na", "2a", 0, 0, 0], ["Na", "2c", 0, 0.5, 0.25], ["Cd", "2b", 0, 0, 0.5], ["Sn", "2d", 0, 0.5, 0.75], ["S", "8g", 0.2122, 0.2657, 0.6243]], "relaxed_in": "r²SCAN+rVV10", "starting_structure": "a calculated one from the Materials Project"}, "values": {"band_gap_in_PBEsol-1/2_in_eV": 3.05, "excess_of_the_least_direct_gap_over_the_band_gap_in_PBEsol-1/2_in_eV": 0}, "notes_on_the_results": {"notes": ["Band gap in PBEsol-1/2, by VASP, on the structure that r²SCAN+rVV10 gave: 3.05 eV, direct, at Γ.", "In plain PBEsol, the valence top's projection on the atoms' orbitals is 89% S p. Half an electron was taken from S 3p.", "The radius was scanned on a coarser k-mesh, where plain PBEsol gives a gap of 1.84 eV. With S 3p's potential cut off at 1.57, 1.83 and 2.14 Å, the gap is 2.74, 3.01 and 3.00 eV, so 1.97 Å was taken, at the peak of a curve through those.", "With the correction, the projection is 86% S p at the valence top, and 35% Sn s, 34% S p and 19% S s at the conduction bottom.", "Band gap in r²SCAN+rVV10 itself, by our DFT code in the ground state: 2.37 eV, direct, at Γ."]}, "run_times": {"this_calculation": ["VASP, PBEsol-1/2 ground state and band-edge search, with the coarser runs that choose the correction (8 atoms, 48 k-points): 5.4 min on 16 vCPUs (Intel Xeon)."]}}